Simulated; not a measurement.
{"material": "PbI₂ on In₂Se₃-up", "family": "stacked monolayers of unlike semiconductors", "design": {"first": "In2Se3-up", "second": "PbI2"}, "what": "The band offsets of one monolayer on another. The barrier for an electron is the second sheet's conduction edge less the first's, and for a hole the first's valence edge less the second's. Where a sheet's two faces are of different elements, the one named last faces the other sheet. A polar sheet's free structure may be given either way up. No sheet's stability was tested. Structures are Cartesian, in Å.", "method": "The programs are VASP 6.6.1 (our patched build r9) and our DFT code, both without spin polarisation. Each free sheet is relaxed in r²SCAN+rVV10 in VASP, within its structure type, after a rough relaxation in PBEsol. Its band edges against the vacuum are from HSE06 in VASP, plus a shift by spin–orbit coupling. Its r²SCAN edges, which are given for comparison, are also VASP's, without the coupling. For In₂Se₃-up, the spin–orbit shift is from r²SCAN in VASP. The rise in the vacuum level across In₂Se₃-up is from HSE06 in VASP, without the coupling. For PbI₂, the spin–orbit shift is the difference between HSE06's bands with and without the coupling, in our DFT code. That sheet's bands are then interpolated onto a finer k-mesh, with the help of r²SCAN's bands with the coupling, also from our DFT code. A slightly strained common cell gives the spacing, the binding and the dipole that joining makes, which is added to the offsets. The stack is relaxed in r²SCAN+rVV10 in VASP, with no dipole correction, and then in our DFT code, with a dipole correction, to forces of 0.03 eV/Å. Its binding and dipole are from single points in r²SCAN+rVV10 in our DFT code, with a dipole correction and without spin–orbit coupling. The common cell stands for a twisted or incommensurate stack, on which the spacing and binding depend. The sheets' mixing of states and screening of each other are left out, as are excitons, and an alloy is one ordered cell. The check against measurements used only VASP, with spin–orbit shifts from r²SCAN, so the steps in our DFT code are untested against measurement.", "check_against_measurements": {"summary": "No barrier for electrons was scored against a measurement in this family. Five between dichalcogenides of Mo, W or Pt were missed by 0.07 eV on average (Baranowski 2017, Li 2021, Catanzaro 2023, Zhao 2024, Zhang 2025). The one that was found for another sheet, from MoS₂ into BN, is converted from two measurements for holes that disagree (Xing 2020, Huberich 2026), and the calculation is 1.3 eV under their mean. The barrier for holes failed its check, mostly through doubtful measurements that it missed by up to 2.8 eV, as from WSe₂ into SnS₂ (Zribi 2019). It was 0.4 to 0.5 eV too small into BN from three dichalcogenides (Ulstrup 2019, Sushko 2020, Magorrian 2022), and 0.4 too large from MoSe₂ into PbI₂ (Xiao 2020). From WS₂ into GaS it is 0.97 eV, against 0.58 for stoichiometric GaS and 0.92 for a sulphur-poor film (Lu 2021). The least change below is a guess from those misses. No binding energy was checked.", "properties": {"barrier for electrons": {"bar": "unchecked", "least_change_taken_as_resolved": "0.6 eV"}}, "failed": {"barrier for holes": "an error in a change of 1.12 eV, against a bar of 0.35 and 1.07 for predicting no change, mostly through three doubtful measurements among nine"}}, "caution": "Some of these results are doubtful; see the notes after them.", "first": {"name": "In2Se3-up", "formula": "In2Se3", "structure_type": "the polar α form, whose octahedral In is nearer the other sheet for up, and whose tetrahedral In for down", "edges_against_the_facing_vacuum_eV": {"r2SCAN": {"valence": -6.705, "conduction": -5.499}, "HSE06": {"valence": -6.989, "conduction": -5.432}, "HSE06_with_spin_orbit_shift": {"valence": -6.934, "conduction": -5.43}}, "edges_in_this_cell's_zone": ["Γ", "Γ"], "gap_eV": 1.504, "least_direct_gap_eV": 1.504, "vacuum_rise_from_far_to_facing_side_eV": 1.433, "before_relaxing": {"symbols": ["Se", "In", "Se", "In", "Se"], "cell": [[4.0348, 0.0, 0.0], [-2.0174, 3.494239, 0.0], [0.0, 0.0, 20.217328]], "positions": [[0.0, 0.0, 7.0], [0.0, 2.329493, 8.199109], [0.0, 2.329493, 10.819109], [2.0174, 1.164746, 12.018218], [0.0, 0.0, 13.217328]]}, "relaxed": {"symbols": ["Se", "In", "Se", "In", "Se"], "cell": [[4.032916, 0.0, 0.0], [-2.016458, 3.492607, 0.0], [0.0, 0.0, 20.744168]], "positions": [[0.0, 0.0, 7.0], [-0.0, 2.328405, 8.237844], [-0.0, 2.328405, 10.748834], [2.016458, 1.164202, 12.42927], [0.0, 0.0, 13.744168]]}}, "second": {"name": "PbI2", "formula": "PbI2", "structure_type": "octahedra, like CdI₂", "edges_against_the_facing_vacuum_eV": {"r2SCAN": {"valence": -6.648, "conduction": -3.652}, "HSE06": {"valence": -6.923, "conduction": -3.611}, "HSE06_with_spin_orbit_shift": {"valence": -6.747, "conduction": -4.297}}, "edges_in_this_cell's_zone": ["0.29 Å⁻¹ from Γ", "Γ"], "gap_eV": 2.45, "least_direct_gap_eV": 2.702, "vacuum_rise_from_far_to_facing_side_eV": 0.0, "before_relaxing": {"symbols": ["I", "Pb", "I"], "cell": [[4.4902, 0.0, 0.0], [-2.2451, 3.888627, 0.0], [0.0, 0.0, 17.543427]], "positions": [[0.0, 2.592418, 7.0], [0.0, 0.0, 8.771713], [2.2451, 1.296209, 10.543427]]}, "relaxed": {"symbols": ["I", "Pb", "I"], "cell": [[4.564774, 0.0, 0.0], [-2.282387, 3.95321, 0.0], [0.0, 0.0, 17.767776]], "positions": [[-0.0, 2.635473, 7.0], [-0.0, 0.0, 8.883888], [2.282387, 1.317737, 10.767776]]}}, "alignment": "type II, with electrons in In₂Se₃-up and holes in PbI₂, 1.42 eV apart", "barriers_from_first_into_second_eV": {"electron": 1.027, "hole": -0.081}, "stack": {"principal_strains": [[-0.0009, -0.0009], [0.0009, 0.0009]], "spacing_A": 3.542, "rigid_binding_meV_per_A2": 10.39, "rise_of_second_sheet_by_the_dipole_eV": -0.106, "before_relaxing": {"symbols": ["Se", "In", "Se", "In", "Se", "Se", "In", "Se", "In", "Se", "Se", "In", "Se", "In", "Se", "Se", "In", "Se", "In", "Se", "Se", "In", "Se", "In", "Se", "Se", "In", "Se", "In", "Se", "Se", "In", "Se", "In", "Se", "Se", "In", "Se", "In", "Se", "Se", "In", "Se", "In", "Se", "I", "Pb", "I", "I", "Pb", "I", "I", "Pb", "I", "I", "Pb", "I", "I", "Pb", "I", "I", "Pb", "I", "I", "Pb", "I"], "cell": [[12.088007, 0.0, 0.0], [-6.044004, 10.46852, 0.0], [0.0, 0.0, 27.985944]], "positions": [[0.0, 0.0, 7.0], [-0.0, 2.326338, 8.237844], [-0.0, 2.326338, 10.748834], [2.014668, 1.163169, 12.42927], [0.0, 0.0, 13.744168], [-2.014668, 3.489507, 7.0], [-2.014668, 5.815845, 8.237844], [-2.014668, 5.815845, 10.748834], [-0.0, 4.652675, 12.42927], [-2.014668, 3.489507, 13.744168], [-4.029336, 6.979013, 7.0], [-4.029336, 9.305352, 8.237844], [-4.029336, 9.305352, 10.748834], [-2.014668, 8.142182, 12.42927], [-4.029336, 6.979013, 13.744168], [4.029336, 0.0, 7.0], [4.029336, 2.326338, 8.237844], [4.029336, 2.326338, 10.748834], [6.044003, 1.163169, 12.42927], [4.029336, 0.0, 13.744168], [2.014668, 3.489507, 7.0], [2.014668, 5.815845, 8.237844], [2.014668, 5.815845, 10.748834], [4.029336, 4.652675, 12.42927], [2.014668, 3.489507, 13.744168], [-0.0, 6.979013, 7.0], [-0.0, 9.305352, 8.237844], [-0.0, 9.305352, 10.748834], [2.014668, 8.142182, 12.42927], [-0.0, 6.979013, 13.744168], [8.058671, 0.0, 7.0], [8.058671, 2.326338, 8.237844], [8.058671, 2.326338, 10.748834], [10.073339, 1.163169, 12.42927], [8.058671, 0.0, 13.744168], [6.044003, 3.489507, 7.0], [6.044003, 5.815845, 8.237844], [6.044003, 5.815845, 10.748834], [8.058671, 4.652675, 12.42927], [6.044003, 3.489507, 13.744168], [4.029336, 6.979013, 7.0], [4.029335, 9.305352, 8.237844], [4.029335, 9.305352, 10.748834], [6.044003, 8.142182, 12.42927], [4.029336, 6.979013, 13.744168], [5.490575, 1.167002, 20.985944], [8.080862, 1.665503, 19.102056], [6.354003, 3.659507, 17.218168], [4.627146, 5.653511, 20.985944], [7.217432, 6.152012, 19.102056], [5.490574, 8.146015, 17.218168], [1.173429, 2.662505, 20.985944], [3.763716, 3.161006, 19.102056], [2.036858, 5.15501, 17.218168], [3.763716, 10.140019, 20.985944], [0.31, 0.17, 19.102056], [10.671148, 2.164004, 17.218168], [0.31, 7.149014, 20.985944], [2.900287, 7.647514, 19.102056], [1.173429, 9.641518, 17.218168], [8.944291, 4.158008, 20.985944], [-0.553429, 4.656509, 19.102056], [-2.280288, 6.650512, 17.218168], [-4.007145, 8.644516, 20.985944], [-1.416858, 9.143017, 19.102056], [2.900287, 0.668501, 17.218168]]}, "relaxed": {"symbols": ["Se", "In", "Se", "In", "Se", "Se", "In", "Se", "In", "Se", "Se", "In", "Se", "In", "Se", "Se", "In", "Se", "In", "Se", "Se", "In", "Se", "In", "Se", "Se", "In", "Se", "In", "Se", "Se", "In", "Se", "In", "Se", "Se", "In", "Se", "In", "Se", "Se", "In", "Se", "In", "Se", "I", "Pb", "I", "I", "Pb", "I", "I", "Pb", "I", "I", "Pb", "I", "I", "Pb", "I", "I", "Pb", "I", "I", "Pb", "I"], "cell": [[12.088007, 0.0, 0.0], [-6.044004, 10.46852, 0.0], [0.0, 0.0, 28.113465]], "positions": [[0.007097, 0.000934, 7.043417], [-0.007214, 2.328552, 8.278207], [0.023073, 2.329986, 10.787682], [2.039366, 1.134417, 12.466833], [0.014717, 0.007233, 13.799993], [-2.002502, 3.505488, 7.022744], [-2.011483, 5.828629, 8.270901], [-1.994381, 5.818408, 10.781016], [0.017549, 4.653155, 12.485842], [-2.02879, 3.519006, 13.762396], [8.065881, 6.99056, 7.030328], [-4.01973, 9.312512, 8.284893], [-4.021831, 9.294242, 10.794056], [-2.007067, 8.123832, 12.479595], [8.046379, 6.969931, 13.775705], [4.036939, -0.011323, 7.022338], [4.030458, 2.323078, 8.242352], [4.028491, 2.317961, 10.748374], [6.068137, 1.15301, 12.380241], [4.084557, -0.009409, 13.75569], [2.005394, 3.488911, 7.02552], [2.019971, 5.80805, 8.273207], [2.012879, 5.821786, 10.784006], [4.02312, 4.646072, 12.425648], [2.033773, 3.460498, 13.771504], [0.010366, 6.976851, 7.0308], [0.017358, 9.309136, 8.259735], [0.01172, 9.283076, 10.768347], [2.02906, 8.152779, 12.477126], [0.021406, 6.982254, 13.799437], [8.077676, -0.00642, 7.019861], [8.062392, 2.331079, 8.236059], [8.085216, 2.330541, 10.74136], [10.109748, 1.184541, 12.454116], [8.085744, 0.034011, 13.744054], [6.043789, 3.494902, 7.007839], [6.049684, 5.816984, 8.256053], [6.041338, 5.829181, 10.762892], [8.053962, 4.663445, 12.413456], [6.043329, 3.472224, 13.701198], [4.026713, 6.978527, 7.029095], [4.039311, 9.298783, 8.280578], [4.042153, 9.309073, 10.78967], [6.03542, 8.149101, 12.484233], [4.025563, 6.955617, 13.781703], [5.449848, 1.165745, 21.055692], [8.067859, 1.642091, 19.211642], [6.365022, 3.668978, 17.3766], [4.611636, 5.673131, 21.060113], [7.218962, 6.171426, 19.204543], [5.506549, 8.158064, 17.296213], [1.144552, 2.686588, 21.063665], [3.731963, 3.179513, 19.191461], [2.037999, 5.185969, 17.268294], [3.734423, 10.114716, 21.093566], [0.285661, 0.161949, 19.216693], [10.653011, 2.100049, 17.304298], [0.283875, 7.137925, 21.015615], [2.889309, 7.652831, 19.160884], [1.110679, 9.627454, 17.312512], [8.958823, 4.150877, 21.048033], [-0.564731, 4.647007, 19.131813], [-2.294762, 6.645216, 17.276849], [-4.01724, 8.648567, 21.104399], [-1.463142, 9.143809, 19.173656], [2.831079, 0.702493, 17.316117]]}}, "notes_on_the_results": {"known_limit": "In In₂Se₃'s name, up and down say only which of its faces meets the other sheet: the one nearer its octahedral In for up, and the one nearer its tetrahedral In for down. So one word means opposite directions of polarisation in the first sheet and in the second, and a stack of one of each has both sheets polarised the same way.", "warnings": ["One barrier is too near zero for this method to settle the type of alignment."]}, "run_times": ["HSE06 bands of a free sheet in our DFT code, on 12×12 k-points (3 atoms): 80 s on 16 vCPUs (Intel Xeon).", "HSE06 bands of a free sheet with spin–orbit coupling in our DFT code, on 12×12 k-points (3 atoms): 552 s on 16 vCPUs (Intel Xeon).", "r²SCAN bands of a free sheet with spin–orbit coupling in our DFT code, on 24×24 k-points (3 atoms): 36 s on 16 vCPUs (Intel Xeon).", "relaxation in r²SCAN+rVV10, in our DFT code (66 atoms): 159 s on 16 vCPUs (Intel Xeon).", "single point in r²SCAN+rVV10, in our DFT code, 2 runs (45 to 66 atoms): 22 to 40 s each on 16 vCPUs (AMD EPYC).", "single point in r²SCAN+rVV10, in our DFT code (21 atoms): 19 s on 8 vCPUs (AMD EPYC)."]}